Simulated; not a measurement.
{"formula": "PdSe2", "space_group": "Pbca", "property": "the band gap in LAK, TASK, mTASK or HLE17, semilocal stand-ins for a hybrid", "method": {"name": "a meta-GGA made for gaps, starting from the crystal as relaxed in r²SCAN+rVV10", "program": "VASP 6.6.1", "settings": {"functional": "TASK"}, "run_in": "TASK", "in_general": "Each meta-GGA is self-consistent on the ground state's structure and magnetic order, without spin–orbit coupling. In our tests against measured gaps, mean errors for s–p semiconductors and wide-gap insulators were: TASK +0.1 and −0.5 eV, mTASK +0.4 and +0.5, LAK −0.2 and −2.4, HLE17 −0.3 and −1.7, and r²SCAN −0.6 and −2.5. All were low for oxides with empty d shells, and TASK averaged −0.7 in oxides and fluorides. VASP gives the levels, and our own scripts find the band edges. Any check in GPAW calls Libxc through a wrapper of our own for LAK and HLE17, and makes some of its PAW files afresh."}, "values": {"band_gap_in_TASK_in_eV": 0.16, "excess_of_the_least_direct_gap_over_the_band_gap_in_TASK_in_eV": 0.68}, "structure": {"cell": {"a": 5.772, "b": 5.898, "c": 7.707}, "sites": [["Pd", "4a", 0, 0, 0], ["Se", "8c", 0.1116, 0.1186, 0.4063]], "relaxed_in": "r²SCAN+rVV10", "starting_structure": "a measured one from the Crystallography Open Database"}, "notes_on_the_results": {"notes": ["Band gap in TASK, by VASP, on the structure that r²SCAN+rVV10 gave: 0.16 eV, indirect, from Γ to a point near k = (0.37, 0.44, 0.03). The least direct gap is 0.84 eV, at a point near k = (0.24, 0, 0). Here k is in the reciprocal axes of the conventional cell.", "Band gap in r²SCAN+rVV10 itself, by our DFT code in the ground state: none, or under 0.05 eV, as the valence and conduction bands touch or nearly do. The valence bands' top is at Γ, and the conduction bands' bottom at a point near k = (0.36, 0.44, 0)."]}, "run_times": {"this_calculation": ["VASP, TASK ground state and band-edge search (12 atoms, 96 k-points): 6.3 min on 16 vCPUs (Intel Xeon)."]}}